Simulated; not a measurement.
{"formula": "B4C", "space_group": "R-3m", "property": "relaxed structure and ground state", "method": {"name": "PBE0", "program": "dft", "in_general": "The crystal is relaxed with density functional theory in a plane-wave PAW code, using PBE0, a hybrid functional with a quarter of exact exchange, with spin. DFT starts from a learned potential's guess (PET-MAD or PET-OMat) where that lies near the starting structure, and from the starting structure too where the guess goes far. A few collinear magnetic orders are tried wherever a moment survives, and the relaxation keeps the starting symmetry unless such an order lowers it. All this is at 0 K, for perfectly ordered crystals, without zero-point energy, spin–orbit coupling, a Hubbard U or long-range dispersion forces. Here r²SCAN relaxes each crystal first and searches its magnetic orders. PBE0 then relaxes it again on a coarser k-mesh, and its energy is corrected to the usual mesh by the change that r²SCAN shows between the two. In HSE06, where we tested it, that leaves an error of about 2 meV per atom in an insulator, and up to 20 in a metal. Where both functionals give a crystal no moments and a gap of over 0.15 eV, and r²SCAN shows that the coarser mesh displaces its structure, that is corrected in the same way.", "caveats": ["This is the ideal B₁₂(CCC) structure that was first published. Real boron carbide has mostly B₁₁C icosahedra and C–B–C chains, and a model of that is calculated apart."]}, "structure": {"cell": {"a": 5.616, "c": 12.043}, "sites": [["B", "18h", 0.1078, 0.8922, 0.3862], ["B", "18h", 0.1659, 0.8341, 0.1403], ["C", "3a", 0, 0, 0], ["C", "6c", 0, 0, 0.1098]], "relaxed_in": "PBE0", "starting_structure": "a calculated one from the Materials Project", "before_relaxation": {"space_group": "R-3m", "cell": {"a": 5.634, "c": 12.077}, "sites": [["B", "18h", 0.108, 0.892, 0.3861], ["B", "18h", 0.1659, 0.8341, 0.1405], ["C", "3a", 0, 0, 0], ["C", "6c", 0, 0, 0.1099]]}}, "values": {"volume_Å3_per_atom": 7.31, "density_g_per_cm3": 2.51, "formation_energy_eV_per_atom": -0.034, "band_gap_eV": 3.24, "least_direct_gap_eV": 3.27, "magnetic_order": "none"}, "notes_on_the_results": {"notes": ["Relaxed B₄C: space group R-3m, 15 atoms in the primitive cell, 7.31 Å³ per atom, 2.51 g/cm³", "Neighbours: B1 has 6 B (1 at 1.71, 3 at 1.78 and 2 at 1.82 Å). B2 has 1 C at 1.66 Å and 5 B (2 at 1.75 and 3 at 1.78 Å). C1 has 2 C at 1.32 Å (180° apart). C2 has 1 C at 1.32 Å and 3 B at 1.66 Å.", "Formation energy: −0.034 eV per atom, from α-rhombohedral B (space group R-3m) and graphite (space group P6_3/mmc).", "Magnetism: no moments.", "r²SCAN had relaxed the crystal to 7.37 Å³ per atom.", "Band gap (PBE0): 3.24 eV, indirect, from a point near k = (0.33, 0, 0.29) to a point near k = (0.54, 0, 0.17). At their nearest, the two edges' k-points lie 0.28 Å⁻¹ apart. The least direct gap is 3.27 eV, at the zone-boundary point k = (0.5, 0, 0.5). On this structure r²SCAN's gap is 1.78 eV, and its least direct gap is 1.82 eV. Here k is in the reciprocal axes of the conventional cell."]}, "run_times": {"this_calculation": ["The learned potential PET-MAD, first guess at the structure, which DFT may not use (15 atoms): 11 s on 4 vCPUs (AMD EPYC).", "r²SCAN single point, 4 runs (15 atoms): from 2 s (50 k-points) to 9 s (7×7×7 k-mesh) on 4 vCPUs (Intel Xeon), summing to 22 s.", "r²SCAN relaxation (15 atoms, 80 k-points, 6 steps): 10 s on 4 vCPUs (Intel Xeon).", "PBE0 relaxation (15 atoms, 50 k-points, 4 steps): 19 s on 16 vCPUs (Intel Xeon).", "r²SCAN single point with band energies, 3 runs (15 atoms, 80 k-points): from 6 s (bands at 15 k-points) to 10 s (bands at 67 k-points) on 4 vCPUs (Intel Xeon), summing to 24 s.", "PBE0 single point with band energies (15 atoms, 80 k-points, bands at 5 k-points): 17 s on 16 vCPUs (Intel Xeon).", "Together these used 14 vCPU-minutes."]}}